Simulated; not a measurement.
{"property": "adsorption energy", "adsorbate": "PH3", "adsorbate_name": "phosphine", "adsorbate_formula": "H3P", "surface": "bare RuAl(110)", "series": ["Adsorption of the hydrides of Si, P, S and Cl on bare RuAl(110), changing the element", "Adsorption of the hydrides of group 15 on bare RuAl(110), changing the element", "Adsorption of the compounds MH3 on bare RuAl(110), changing the central atom M", "Adsorption of PH3 on bare silicides and aluminides, changing the compound"], "definition": "The energy of the slab with one adsorbate, less those of the relaxed clean slab and the free adsorbate, so that a negative one means binding. It has no zero-point, thermal or spin–orbit term.", "method": "Plane-wave PAW DFT, with a dipole correction and Gaussian smearing of 0.2 eV, extrapolated to none. r²SCAN+rVV10 relaxed the slabs at a cutoff of 570 eV with a shifted 2×2 mesh, and their energies are single points with a Γ-centred 3×3 mesh. rev-vdW-DF2, vdW-DF2 and RPBE each relaxed the lowest structure and its references again, with no search of its own (so a looser form may be lower in it) and with the slab scaled to its own lattice, at 510 eV (570 for vdW-DF2). The free adsorbate is in a box, at Γ with 0.01 eV of smearing. The DFT code's cutoffs are the middle of a smooth edge, and its single points have its search for lower electronic states. The slab's runs have no spin, though r²SCAN+rVV10 would lower the clean one's free energy at this smearing by 0.04 eV by making it magnetic, which is probably an artefact.", "slab": "The slab was cut from the bulk crystal, with 4 atomic layers. The lowest 2 are held at the bulk's places. Its cell has 32 Ru and 32 Al, and one adsorbate on one side, which is 1.00 per nm².", "search": "The learned potential PET-MAD with D3 and another learned potential proposed poses from 208 starts and 48 further moves. DFT took a few steps in 14 trials, and went on to relax 4. The search was for the whole molecule, and didn't look for its reactions, whose products may lie much lower. Starts were put in contact, so a barrier may lie between the gas and a structure here.", "known_errors": "Against 16 measured energies of NH₃ and small organic molecules on Cu, Ag, Au and Pt, r²SCAN+rVV10 failed our check. It missed them by 0.22 eV on average (31% of their mean), always binding too strongly, and changes between like cases by 0.22 eV (42%). The other methods' errors in the energies were 11% in rev-vdW-DF2, 34% in vdW-DF2 and 55% in RPBE (4 cases). None of those adsorbates had P. Against the RPA on its own structures, on Cu, Ru, Mo and TiN, r²SCAN+rVV10 bound molecules more strongly by 0.42 eV on average (44%, in 38 cases), and atoms and radicals by 0.45 eV (12%, in 17). rev-vdW-DF2 did so by 21% and 13%. In 70 random cases, two searches that were at least as thorough as this one differed by over 0.05 eV in five (by up to 1.2 eV, or about 50%), and in a sixth only one of them found a minimum with the molecule whole. So a lower structure is missed in a few per cent or more. In 25 cases, 1.3 to 2 times the area moved the energy by 0.02 eV on average (1%), and 0.19 at most. On ten metallic faces two more held layers moved CO's and O's energies by 0.06 eV on average (2%), and by 0.13 at most.", "adsorption_energy_eV": {"r²SCAN+rVV10": -1.9, "rev-vdW-DF2": -1.73, "vdW-DF2": -1.18, "RPBE": -1.25}, "agreement": "The 4 functionals agree on the sign. They span 0.72 eV, or 38% of r²SCAN+rVV10's value.", "lower_product_from_another_start": {"about": "So in r²SCAN+rVV10 the whole adsorbate is at best metastable. The barrier to this wasn't calculated and may be high, and other products may lie lower.", "binding": "It is split into HP (bonded to the surface's Ru) and 2 × H (bonded to the surface's Ru). Within the adsorbate 2 P–H bonds opened.", "energy_from_the_same_zero_eV": {"r²SCAN+rVV10": -3.61, "rev-vdW-DF2": -3.16, "vdW-DF2": -1.88, "RPBE": -2.52}}, "log10_of_the_desorption_rate_per_s": {"about": "Only an estimate, which takes the binding energy for the barrier. Its prefactor of 1e15 per second is assumed, and could be off by two or three powers of ten. Each 0.1 eV of error in the energy is about another, and r²SCAN+rVV10 mostly binds too strongly, so the true rate is probably higher, and may lie outside the range. A reaction may come first.", "150 °C": {"r²SCAN+rVV10": -8, "range_over_the_functionals": [-8, 1]}, "300 °C": {"r²SCAN+rVV10": -2, "range_over_the_functionals": [-2, 5]}}, "in_r²SCAN+rVV10": {"geometry": {"about": "A bond here is a distance within 0.4 Å of the sum of two covalent radii, or 0.3 Å with H.", "binding": "Its P is bonded to 1 Ru of the surface.", "bonds_to_the_surface": {"adsorbate P (which had bonds to 3 H) to surface Ru": {"ang": [2.28], "bond_index_ICOBI": [0.59]}}, "height_of_its_lowest_P_over_the_outermost_Al_and_Ru_ang": 2.39, "its_most_changed_bonds_free_and_adsorbed_ang": {"P–H": [[1.419, 1.415], [1.419, 1.416], [1.419, 1.416]]}, "angles_free_and_adsorbed_deg": {"at its bonded P": [[92.8, 92.8, 92.8], [96.0, 96.1, 96.4]]}, "largest_move_in_the_slab_but_for_H_ang": {"Ru": 0.12}, "shortest_distance_to_its_periodic_images_ang": 8.21}, "parts_of_the_energy_eV": {"straining_the_slab": 0.05, "straining_the_adsorbate": 0.02, "joining_the_two_in_those_shapes": -1.97}, "rVV10's_term_within_the_whole_eV": -0.2, "bader_charges_e": {"net_on_the_adsorbate's_atoms": 0.09, "at_its_closest_bonds_before_and_after": {"adsorbate P (which had bonds to 3 H)": [1.52, 1.68], "surface Ru": [-1.84, -1.8]}}, "dipole_of_the_free_adsorbate_debye": 0.64, "work_function_clean_and_covered_eV": [4.82, 4.35], "d_band_centre_of_the_clean_site_from_the_fermi_level_eV": {"Ru": -0.92}, "vibrations": {"about": "Harmonic and unscaled. The slab is fixed but for atoms bonded to the adsorbate (unless 6.5 or more times as heavy as their partner), so some modes are partly the slab's. The zero-point change is with all of it fixed. The adsorbed list has only modes with over 12% of their kinetic energy on the adsorbate. Modes against the surface are rough, and those under 100 cm⁻¹ aren't listed.", "free_per_cm": [2404, 2403, 2392, 1132, 1132, 1000], "adsorbed_per_cm": [2389, 2377, 2374, 1122, 1119, 1043, 567, 562, 349, 123], "change_of_zero_point_energy_on_adsorption_eV": 0.09}, "structure": {"about": "In Å, from the slab's nearest atom, with z along the outward normal.", "cell_ang": [[11.907, 0.0, 0.0], [-5.954, 8.42, 0.0], [0.0, 0.0, 23.0]], "adsorbate": ["P -0.01 -0.01 2.28", "H 0.97 0.71 3.01", "H -1.13 0.48 3.00", "H 0.12 -1.22 3.00"], "nearest_atoms_of_the_slab": ["Ru 0.00 0.00 0.00", "Al 1.49 2.09 -0.13", "Al -1.49 -2.09 -0.13", "Al -1.48 2.10 -0.13", "Al 1.49 -2.10 -0.13", "Ru -3.01 0.00 -0.13", "Ru 3.01 0.00 -0.13", "Ru 0.00 -4.22 -0.14", "Al -1.49 0.00 -2.21", "Al 1.49 0.00 -2.21"]}}, "as_the_other_functionals_relaxed_it": {"rev-vdW-DF2": {"lattice_longer_by_percent": 0.5, "bond_from_its_P_to_Ru_ang": 2.3}, "vdW-DF2": {"lattice_longer_by_percent": 2.7, "bond_from_its_P_to_Ru_ang": 2.37}, "RPBE": {"lattice_longer_by_percent": 1.5, "bond_from_its_P_to_Ru_ang": 2.31}}, "orbital_levels_from_the_vacuum_eV": {"about": "An empty level within 1.2 eV of the vacuum is left out.", "r²SCAN+rVV10": {"free_adsorbate": {"highest_filled": -6.95}}}, "runs_below": "They are those on the slab with its adsorbate, and any that ran out of memory. The references' had like inputs, and are left out with their warnings. The first steps were stopped after six on purpose, which the DFT code can call a failure.", "run_times": ["relaxations with a learned potential, and not DFT (68 atoms): 17 s on one shared H100.", "search for poses with the learned potential PET-MAD-S 1.6.0 and D3 (68 atoms): 585 s on 16 vCPUs (AMD EPYC).", "r²SCAN+rVV10 first steps from several poses in the DFT code, 4 runs (68 atoms): 160 to 457 s each on 8 vCPUs (AMD EPYC).", "r²SCAN+rVV10 relaxation, 2 runs (68 atoms): 116 to 265 s each on 8 vCPUs (AMD EPYC, Intel Xeon).", "r²SCAN+rVV10 forces at displaced structures, for vibrations, in the DFT code (68 atoms): 2,209 s on 8 vCPUs (Intel Xeon).", "r²SCAN+rVV10 single point, 3 runs (68 atoms): 159 to 389 s each on 8 vCPUs (AMD EPYC).", "rev-vdW-DF2 relaxation, 2 runs (68 atoms): 101 to 145 s each on 8 vCPUs (AMD EPYC, Intel Xeon).", "rev-vdW-DF2 single point, 2 runs (68 atoms): 51 to 54 s each on 8 vCPUs (AMD EPYC).", "vdW-DF2 relaxation, 2 runs (68 atoms): 269 to 315 s each on 8 vCPUs (Intel Xeon).", "vdW-DF2 single point, 2 runs (68 atoms): 48 to 65 s each on 8 vCPUs (AMD EPYC).", "RPBE relaxation, 2 runs (68 atoms): 51 to 53 s each on 8 vCPUs (AMD EPYC).", "RPBE single point, 2 runs (68 atoms): 42 to 59 s each on 8 vCPUs (AMD EPYC)."]}